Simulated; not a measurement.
{"formula": "HgCdTeSe", "space_group": "R3m", "property": "point defect", "of": {"defect": "Li on Hg's site"}, "method": {"name": "r²SCAN+rVV10 supercell at one k-point, searched from several starting structures in PBEsol, corrected for its size, and set against HSE06's band edges", "program": "VASP 6.6.1, with our DFT code for the band edges and the permittivity, and pydefect 0.10.1 for the correction", "known_error": "Twenty-four acceptors' levels were 0.26 eV from measured ones on average, and mostly too deep; formation energies were 0.5 eV off for Schottky and Frenkel pairs, nearly all in halides, and a like calculation of neutral oxygen vacancies was 0.8 eV off; those tests had no host whose gap r²SCAN closes."}, "notes": ["Charges from +1 to −1 were calculated, in a supercell of 48 atoms whose images lie 11.8 Å apart. There, at one mean-value k-point, away from Γ, VASP relaxed ten defect structures with PBEsol, and then, with r²SCAN+rVV10, the best at each charge that the defect held. A relaxation stops, often at its first step in the second functional, once it is predicted to gain under 4 meV more in the first or 8 meV in the second, and that gain is counted. One that runs out of steps may have up to 50 meV left. The size correction (after Kumagai and Oba) uses a static permittivity of 13.4 to 15.1 by axis, from our DFT code's perturbation theory with r²SCAN. That functional gives this crystal next to no gap, so the permittivity is a rough one, from a coarse k-mesh that avoids the points of high symmetry."], "caution": "Some of these results are doubtful; see the notes after them.", "structure": {"cell": {"a": 4.474, "c": 21.856}, "sites": [["Hg", "3a", 0, 0, 0], ["Cd", "3a", 0, 0, 0.4892], ["Te", "3a", 0, 0, 0.6189], ["Se", "3a", 0, 0, 0.122]], "relaxed_in": "r²SCAN+rVV10", "starting_structure": "a calculated one from the Alexandria database"}, "values": {"host_band_gap_eV": 0.4, "stable_charges": [0, -1], "transition_levels": [{"charges": "0/-1", "above_valence_band_eV": 0.03, "below_conduction_band_eV": 0.38, "kind": "shallow acceptor"}], "formation_energy_with_fermi_level_at_valence_band_top_eV": {"0": 0.48, "-1": 0.51}, "formation_energy_with_fermi_level_in_mid_gap_eV": 0.31, "growth_for_these_energies": {"favours_the_defect": "most", "chemical_potentials_from_elements_at_0_K_eV": {"Li": -1.92, "Hg": -0.32}, "in_equilibrium_with": ["the phases into which the crystal would decompose, in its place", "elemental Te", "solid CdSe from the Materials Project", "solid HgTe from the Materials Project", "solid CdTe from the Materials Project", "solid Li₂Se from the Materials Project"]}}, "ground_state": {"method": "r²SCAN+rVV10", "program": "our DFT code", "energy_above_hull_meV_per_atom": 41, "magnetic_order": "none"}, "notes_on_the_results": {"notes": ["Aligned by the mean electrostatic potential, HSE06's valence-band top lies 0.19 eV below r²SCAN+rVV10's, and its conduction-band bottom 0.21 eV above r²SCAN+rVV10's, whose gap is 0.00 eV with the supercell's settings. Since its bands meet or nearly do, r²SCAN+rVV10's edges needn't be the same states as HSE06's, so whatever rests on them is rough. Spin–orbit coupling is left out, and may narrow that gap by up to a few tenths of an eV. Unless it is said below, a deep level stays put while those edges move, so its depth changes by that edge's shift.", "The level (0/−1) is shallow: no deeper state of its hole was found by a search that began in PBEsol, and a hydrogen-like model with a calculated band mass of 0.4 free-electron masses binds it by roughly 0.026 eV.", "At a charge of −1, it has 1 Se at 2.44 Å and 3 Te at 2.69 Å, where Hg had 1 Se at 2.67 Å and 3 Te at 2.79 Å, and lies 0.3 Å off the site.", "These energies put the crystal 41 meV per atom above its competing phases of other formulas, so it is taken as level with them, which narrows the chemical potentials' range or fixes them.", "With the Fermi level at the valence-band top, the formation energy is 2.22 eV at a charge of +1. By these runs that charge is never stable, and in a larger cell the defect may not keep it.", "With so narrow a gap in r²SCAN the bands are far from parabolic, so the band mass is rough, and so is a shallow level's depth. Only the nearest neighbours are listed, so longer bonds may be left out.", "The remaining notes are on the crystal's structure and ground state.", "The ground state's bands, in r²SCAN+rVV10, touch or overlap only slightly, and that functional can close a real gap."]}, "run_times": {"this_property": ["Our DFT code, r²SCAN single point, 2 runs (4 atoms): 7 s (108 k-points) and 29 s (1,728 k-points) on 4 vCPUs (AMD EPYC).", "Our DFT code, r²SCAN single point with band energies, 2 runs (4 atoms, 392 k-points): 11 s (bands at 3 k-points) and 26 s (bands at 180 k-points) on 4 vCPUs (AMD EPYC).", "Our DFT code, r²SCAN single point with band energies (4 atoms, 392 k-points, bands at 663 k-points): 16 s on 16 vCPUs (AMD EPYC).", "Our DFT code, HSE06 single point (4 atoms, 108 k-points): 21 s on 16 vCPUs (AMD EPYC).", "Our DFT code, HSE06 single point with band energies (4 atoms, 108 k-points, bands at 3 k-points): 17 s on 16 vCPUs (Intel Xeon 6975P-C).", "Our DFT code, r²SCAN single point with band energies (4 atoms, 196 k-points, bands at 4 k-points): 5 s on 4 vCPUs (Intel Xeon 6975P-C).", "Our DFT code, r²SCAN DFPT permittivity and Born charges with their ground state (4 atoms, 64 k-points): 6.3 min on 4 vCPUs (Intel Xeon Platinum 8124M).", "Our DFT code, r²SCAN DFPT Γ-point phonons with their ground state (4 atoms, 64 k-points): 31 s on one H100 GPU.", "pydefect, finite-size charge corrections, 9 runs: 2 to 3 s each on 4 vCPUs, summing to 21 s.", "Its runs, timed or not, include those on the perfect crystal, and any on an element, but not those behind its hull of competing phases."]}}